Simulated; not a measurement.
{"formula": "Na3Sr3TcO8", "space_group": "R-3m", "property": "spin–orbit splittings at the band edges", "method": {"name": "r²SCAN with spin–orbit coupling", "program": "dft", "known_error": "In our tests on 11 semiconductors with no atom heavier than tellurium, r²SCAN's split-off energies were typically 5% under the measured ones (in Carrier and Wei, arXiv:cond-mat/0403409), while its gaps are usually too narrow, and its spin splittings have had only one test against measurement (Sakano et al., arXiv:1205.3005)."}, "notes": ["The bands, and so the gap, were made self-consistent with spin–orbit coupling, with no atom moved.", "The crystal has an inversion, which with time reversal keeps every level twofold, so no band's spins are split."], "structure": {"cell": {"a": 7.007, "c": 16.431}, "sites": [["Na", "9d", 0.5, 0, 0.5], ["Sr", "9e", 0.5, 0, 0], ["Tc", "3a", 0, 0, 0], ["O", "6c", 0, 0, 0.2539], ["O", "18h", 0.1283, 0.8717, 0.0656]], "relaxed_in": "r²SCAN", "starting_structure": "a calculated one from the Alexandria database"}, "values": {"r²SCAN_gap_without_the_coupling_eV": 1.0, "r²SCAN_gap_with_the_coupling_eV": 0.95, "valence_top_at": "Γ", "conduction_bottom_at": "Γ", "valence_spin_splitting_meV": 0, "valence_spin_splitting_coefficient_α_eV_Å": 0, "conduction_split_off_energy_eV": 0.15, "conduction_spin_splitting_meV": 0, "conduction_spin_splitting_coefficient_α_eV_Å": 0}, "ground_state": {"method": "r²SCAN", "program": "dft", "energy_above_hull_meV_per_atom": 81, "magnetic_order": "none"}, "notes_on_the_results": {"notes": ["Without the coupling, the valence edge at Γ has three levels within 59 meV. With it, the second pair of levels there lies 6.3 meV lower than the first, and the third 63 meV lower. The closest fit to one threefold level has a split-off energy of 9.0 meV. That doesn't count as a value, since unrelated levels can fit so small an energy by chance.", "Without the coupling, the conduction edge at Γ has three levels within 52 meV. With it, the second pair of levels there lies 28 meV higher than the first, and the third 166 meV higher. That fits one threefold level which the crystal field has split, with a split-off energy of 145 meV, though the levels' orbitals weren't examined.", "The remaining notes are on the crystal's structure and ground state.", "At its size, the gap in r²SCAN is typically 20 to 40% too narrow, by our tests, and can be under half the real one."]}, "run_times": {"this_property": ["r²SCAN+SOC single point with band energies (15 atoms, 4×4×4 k-mesh, with a search for the band edges over many further k-points): 12 s on 16 vCPUs (Intel Xeon)."]}}